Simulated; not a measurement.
{"formula": "HgSn2Bi2", "space_group": "P4/mbm", "property": "plasma frequency and Fermi velocity", "method": {"name": "r²SCAN+rVV10", "program": "The DFT code and BoltzTraP2 26.3.1", "known_error": "In our tests on 28 metals, its plasma frequencies missed the measured ones by 13% in the median and were mostly too high, most of all in the magnets Fe and FeSn, at 1.7 and 2.6 times the measured."}, "notes": ["BoltzTraP2 interpolated the bands from 1188 irreducible k-points. The sums over the Fermi surface are at 300 K, without spin–orbit coupling. The plasma frequency is Drude's, unscreened. All electrons are taken to have one mean free path λ, which isn't calculated. Correlations that make electrons heavier are left out."], "structure": {"cell": {"a": 8.715, "c": 3.931}, "sites": [["Hg", "2a", 0, 0, 0], ["Sn", "4g", 0.1436, 0.6436, 0], ["Bi", "4h", 0.3533, 0.8533, 0.5]], "relaxed_in": "r²SCAN+rVV10", "starting_structure": "a calculated one from the Alexandria database"}, "values": {"plasma_frequency_eV": 5.63, "rms_fermi_velocity_1e5_m_per_s": 8.73, "resistivity_times_mean_free_path_1e-16_ohm_m2": 14.7, "lowest_plasma_frequency_eV": 4.79, "highest_plasma_frequency_eV": 7.02, "resistivity_times_mean_free_path_along_best_axis_1e-16_ohm_m2": 9.79, "resistivity_times_mean_free_path_along_worst_axis_1e-16_ohm_m2": 19.7}, "ground_state": {"method": "r²SCAN+rVV10", "program": "dft", "energy_above_hull_meV_per_atom": 153, "magnetic_order": "none"}, "notes_on_the_results": {"notes": ["The plasma frequency is 4.79 eV in the ab plane and 7.02 along c, with a root mean square of 5.63. On their own k-mesh, these sums have 0.47 states per eV and atom at the Fermi level.", "The resistivity times λ is 19.7 × 10⁻¹⁶ Ω m² in the ab plane and 9.79 along c, with a harmonic mean of 14.7."]}, "run_times": {"this_property": ["r²SCAN+rVV10 single point with band energies, 9 runs (10 atoms, 160 k-points): from 9 s (bands at 40 k-points) to 38 s (bands at 1,188 k-points) on 16 vCPUs (AMD EPYC), summing to 3.3 min.", "BoltzTraP2, band interpolation and Boltzmann transport, 5 runs (10 atoms, 8 bands): from 10 s (195 irreducible k-points) to 17 s (1,188 irreducible k-points) on 4 vCPUs (Intel Xeon), summing to 68 s.", "Together these used 57 vCPU-minutes."]}}